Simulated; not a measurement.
{"formula": "Ba4BiSbO", "space_group": "Cmcm", "property": "refractive index and optical absorption", "method": {"name": "r²SCAN with spin–orbit coupling, by independent particles, with the shift that would give HSE06's gap without the coupling, and without excitons, local fields or phonons", "program": "dft", "known_error": "In our tests it missed 15 measured gaps of compounds of Tl, Pb or Bi by 0.4 eV on average, mostly too low, and eight refractive indices were 4% too high."}, "notes": ["Each transition is smeared by 0.1 eV, which limits how well an onset is placed.", "The remaining notes are on the crystal's structure and ground state.", "The ground state's two gaps alone don't show whether spin–orbit coupling has inverted the bands.", "Without spin–orbit coupling, the gap in r²SCAN+rVV10 of a compound of Pb, Bi or Po can be far wider than the real one, as it is in PbTe and Bi₂Te₃.", "With spin–orbit coupling a gap in r²SCAN+rVV10 is usually too narrow, unless the bands are inverted, so it needn't be nearer the real one than the gap without."], "values": {"refractive_index_at_long_wavelengths": 2.97, "electronic_permittivity": 8.85, "refractive_index_at_589_nm": 3.43, "refractive_index_at_589_nm_by_polarisation": {"along a": 3.29, "along b": 3.64, "along c": 3.35}, "birefringence_at_long_wavelengths": 0.142, "birefringence_at_589_nm": 0.352, "abbe_number": null, "onset_of_direct_absorption_at_1_per_μm_eV": 0.84, "onset_above_band_gap_eV": 0.13, "onset_of_direct_absorption_at_10_per_μm_eV": 1.8, "direct_absorption_at_589_nm_per_μm": 18, "efficiency_of_an_ideal_solar_cell_0.5_μm_thick_by_direct_absorption_percent": 21.7}, "structure": {"cell": {"a": 7.437, "b": 18.436, "c": 7.442}, "sites": [["Ba", "4c", 0, 0.0743, 0.25], ["Ba", "4c", 0, 0.4157, 0.25], ["Ba", "8d", 0.25, 0.25, 0], ["Bi", "4c", 0, 0.6108, 0.25], ["Sb", "4c", 0, 0.8864, 0.25], ["O", "4c", 0, 0.2603, 0.25]], "relaxed_in": "r²SCAN+rVV10", "starting_structure": "a calculated one from the Alexandria database"}, "ground_state": {"method": "r²SCAN+rVV10", "program": "dft", "energy_above_hull_meV_per_atom": 7, "magnetic_order": "none"}, "notes_on_the_results": {"notes": ["Every transition is moved up by 0.20 eV, which without the coupling would make the least direct gap 1.10 eV, as in HSE06. The coupling narrows r²SCAN's least direct gap by 0.39 eV, to 0.51 eV, which the shift makes 0.71 eV. It narrows r²SCAN's band gap by 0.39 eV, and the same change turns the 1.10 eV in HSE06 into 0.71 eV.", "Some polarisation reaches 1 per μm at 0.74 eV, and at 1.32 eV all of them do, a spread of 0.58 eV. By axis, it is first reached at 0.75 eV along a, 1.32 eV along b and 0.74 eV along c.", "Up to 8 eV, the mean ε₂, smoothed by 0.1 eV, has peaks of 8.4 at 2.7 eV and 8.1 at 4.4 eV.", "Light of 589 nm lies above the direct gap, so the index there is the real part of a complex one, which we haven't tested and which can change fast with the wavelength. The mean index doesn't rise from 656 nm to 486, where it is 3.42 and 3.15, so it has no Abbe number.", "Sunlight (AM1.5G) offers 60.3 mA/cm² above the band gap of 0.71 eV, of which a film 500 nm thick on a mirror, with no reflection at its front, absorbs 54.8. With only the radiative loss of a perfect absorber with that gap, a film's efficiency would be 21.7%.", "Without the coupling, by the same functional and shift, absorption would reach 1 per μm at 1.14 eV, which is 0.04 eV above its band gap of 1.10 eV; the spread between polarisations would be 0.56 eV; at 589 nm the absorption would be 14 per μm and the index 3.54; a film's efficiency would be 31.1%.", "The remaining notes are on the crystal's structure and ground state.", "The crystal lies 7 meV per atom above another structure of this formula, one from OQMD in space group I4mm."]}, "run_times": {"this_property": ["r²SCAN single point, 2 runs (14 atoms): 15 s (3×3×3 k-mesh) and 21 s (72 k-points) on 4 vCPUs (AMD EPYC).", "r²SCAN single point with band energies (14 atoms, 72 k-points, bands at 63 k-points): 18 s on 16 vCPUs (AMD EPYC).", "r²SCAN single point with band energies, 5 runs (14 atoms, 72 k-points): from 21 s to 30 s (both of those: bands at 7 k-points) on 4 vCPUs (AMD EPYC), summing to 2.0 min.", "HSE06 single point with band energies (14 atoms, 36 k-points, bands at 1 k-point): 21 s on 32 vCPUs (AMD EPYC).", "r²SCAN+SOC single point with band energies (14 atoms, 36 k-points, with a search for the band edges over many further k-points): 30 s on 16 vCPUs (AMD EPYC).", "r²SCAN+SOC ground state and band symmetries (14 atoms, 4×4×4 k-mesh): 2.4 min on 16 vCPUs (AMD EPYC).", "r²SCAN+SOC single point with independent-particle optics (14 atoms, 162 k-points, 1,296-point k-mesh for the optics, 406 bands): 22 min on 16 vCPUs (AMD EPYC).", "r²SCAN single point with independent-particle optics (14 atoms, 162 k-points, 1,296-point k-mesh for the optics, 203 bands): 1.9 min on 16 vCPUs (AMD EPYC).", "r²SCAN single point with independent-particle optics (14 atoms, 72 k-points, 203 bands, k·p interpolation between the k-points): 2.7 min on 4 vCPUs (AMD EPYC).", "Together these used 7.8 vCPU-hours."]}}